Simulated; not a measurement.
{"formula": "C4H7AsO2S2", "space_group": "Fdd2", "property": "spin–orbit splittings at the band edges", "method": {"name": "r²SCAN with spin–orbit coupling", "program": "dft", "known_error": "In our tests on 11 semiconductors with no atom heavier than tellurium, r²SCAN's split-off energies were typically 5% under the measured ones (in Carrier and Wei, arXiv:cond-mat/0403409), while its gaps are usually too narrow, and its spin splittings have had only one test against measurement (Sakano et al., arXiv:1205.3005)."}, "notes": ["The bands, and so the gap, were made self-consistent with spin–orbit coupling, with no atom moved.", "Coordinates of k are in the reciprocal axes of the conventional cell.", "The remaining notes are on the crystal's structure and ground state.", "In a crystal of molecules, the gap in r²SCAN+rVV10 was typically 35 to 45% narrower than by G₀W₀ in our tests."], "structure": {"cell": {"a": 12.584, "b": 32.722, "c": 6.479}, "sites": [["C", "16b", 0.0008, 0.0594, 0], ["C", "16b", 0.0178, 0.2769, 0.3333], ["C", "16b", 0.081, 0.0794, 0.1445], ["C", "16b", 0.085, 0.3007, 0.4872], ["H", "16b", 0.0232, 0.1578, 0.0528], ["H", "16b", 0.0212, 0.471, 0.5547], ["H", "16b", 0.038, 0.2427, 0.9159], ["H", "16b", 0.0373, 0.0923, 0.2756], ["H", "16b", 0.0709, 0.4221, 0.4911], ["H", "16b", 0.0676, 0.2573, 0.237], ["H", "16b", 0.1284, 0.2781, 0.5797], ["As", "16b", 0.0642, 0.3509, 0.0401], ["O", "16b", 0.0205, 0.3226, 0.6286], ["O", "16b", 0.1219, 0.3635, 0.2913], ["S", "16b", 0.054, 0.0548, 0.7384], ["S", "16b", 0.0641, 0.191, 0.6676]], "relaxed_in": "r²SCAN+rVV10", "starting_structure": "a measured one from the Crystallography Open Database"}, "values": {"r²SCAN_gap_without_the_coupling_eV": 3.59, "r²SCAN_gap_with_the_coupling_eV": 3.58, "valence_top_at": "Γ", "conduction_bottom_at": "near k = (0.02, 0.06, 0.31)", "valence_spin_splitting_meV": 0, "valence_spin_splitting_coefficient_α_eV_Å": "under 0.05", "conduction_spin_splitting_meV": 1}, "ground_state": {"method": "r²SCAN+rVV10", "program": "dft", "energy_above_hull_meV_per_atom": 159, "magnetic_order": "none"}, "notes_on_the_results": {"notes": ["Without the coupling, neither edge is a threefold level that lies clear of the other bands, so no split-off energy is given.", "Spins at the valence edge: the band's two branches lie within 1 meV of each other. Near Γ they have no splitting that is linear in k, or one with a coefficient under 0.05 eV Å. The fit gives about 0.033, which is too small to be resolved here.", "Spins at the conduction edge: the band's two branches lie within 1 meV of each other. The edge is a valley away from the k-points at which time reversal makes them meet, so it has no linear coefficient. Of such points the band comes nearest to the edge at the zone-boundary point k = (0, 1, 0), 23 meV higher, near which its branches part by 2αk, with α of 0.15 eV Å along [0 1 0], 0.07 along [0 0 1], and next to nothing at right angles to both."]}, "run_times": {"this_property": ["r²SCAN single point (64 atoms, 15 k-points): 34 s on 4 vCPUs (Intel Xeon).", "r²SCAN single point (64 atoms, 72 k-points): 27 s on 16 vCPUs (AMD EPYC).", "r²SCAN single point with band energies, 3 runs (64 atoms, 15 k-points): from 11 s (bands at 7 k-points) to 28 s (bands at 32 k-points) on 16 vCPUs (AMD EPYC), summing to 59 s.", "r²SCAN+SOC single point with band energies (64 atoms, 15 k-points, with a search for the band edges over many further k-points): 5.5 min on 16 vCPUs (Intel Xeon).", "Together these used 1.9 vCPU-hours."]}}